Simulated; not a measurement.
{"formula": "CsTlTcCl6", "space_group": "P-31c", "property": "altermagnetism and spin splitting", "method": {"name": "r²SCAN+rVV10", "program": "dft", "known_error": "Its classing of a given order agreed with a second analysis for all 137 antiferromagnets in our tests, so it is as sure as the calculated order and structure."}, "notes": ["These values belong to the calculated collinear order, which may well not be the real one, and another order would have others.", "The values leave out spin–orbit coupling.", "The remaining notes are on the crystal's structure and ground state.", "Without a U, the gap in r²SCAN+rVV10 of a compound with moments on an open d shell can be several times too narrow.", "r²SCAN+rVV10 can choose the wrong magnetic order, or give one to a crystal that really has none."], "structure": {"cell": {"a": 7.722, "c": 11.583}, "sites": [["Cs", "2b", 0, 0, 0], ["Tl", "2c", "1/3", "2/3", 0.25], ["Tc", "2d", "2/3", "1/3", 0.25], ["Cl", "12i", 0.0794, 0.4214, 0.6323]], "relaxed_in": "r²SCAN+rVV10", "starting_structure": "a calculated one from the Alexandria database"}, "values": {"is_altermagnet": false, "largest_spin_moment_within_a_sphere_μB": 2.04}, "ground_state": {"method": "r²SCAN+rVV10", "program": "dft", "energy_above_hull_meV_per_atom": 118, "magnetic_order": "antiferromagnetic"}, "notes_on_the_results": {"notes": ["In the calculated order, spins are opposed in 2/3 of the Tc–Tc pairs at 7.31 Å and in 2/3 at 7.72 Å. The real crystal's pattern can be another.", "It isn't an altermagnet, since a translation takes one spin's atoms to the other's, which makes the two spins' bands the same at every k-point. None of the orders that were searched is one."]}}